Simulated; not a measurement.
{"formula": "Zr5InSn3", "space_group": "P6_3/mcm", "property": "Mössbauer parameters", "of": {"nucleus": "119Sn"}, "method": {"name": "r²SCAN", "program": "dft", "known_error": "In our tests its isomer shifts missed 27 measured ones by 0.12 mm/s on average, and its splittings were typically a quarter off, and too large for tin(II)."}, "notes": ["The parameters are for atoms at rest. Velocities are for the γ ray of 23.87 keV. The splitting has the sign of eQVzz, for the excited level's tabulated quadrupole moment Q of −132 mb (Stone, IAEA, INDC(NDS)-0833, 2021).", "The isomer shift is against CaSnO₃ or SnO₂, from the density at the nucleus by a straight line that is fitted to the measured shifts of 27 sites. How well it ranks similar crystals hasn't been tested.", "Spin–orbit coupling is left out, which can move the gradients at and beside In and Sn. In our tests it moved some heavy elements' by next to nothing, and Bi's in Bi₂Se₃ by over half.", "Where the asymmetry is near 1, the signs and Vzz's axis say little."], "structure": {"cell": {"a": 8.799, "c": 5.961}, "sites": [["Zr", "4d", "1/3", "2/3", 0], ["Zr", "6g", 0.2808, 0, 0.25], ["In", "2b", 0, 0, 0], ["Sn", "6g", 0.6169, 0, 0.25]], "relaxed_in": "r²SCAN", "starting_structure": "a guess, made by putting other elements into another crystal's structure, and relaxing or resizing it with learned potentials"}, "values": {"sites": {"Sn": {"isomer_shift_mm_per_s": 1.69, "quadrupole_splitting_mm_per_s": 0.59, "Vzz_1e21_V_per_m2": -6.4, "asymmetry": 0.83, "Vzz_axis": "at right angles to c"}}}, "ground_state": {"method": "r²SCAN", "program": "dft", "energy_above_hull_meV_per_atom": 0, "magnetic_order": "none"}, "notes_on_the_results": {"notes": ["By Löwdin's projections, Sn's valence shell holds 1.33 s and 3.08 p electrons, of which the p orbital along the axis of Vzz holds 1.10 electrons, and the two across it 0.99 each on average. These counts move charge from anions to cations, so they compare only between sites with like neighbours, and to about 0.03 electron. In our tests an imbalance of under 0.2 electron followed the gradient poorly. In a few test crystals an s electron was worth about +3.6 mm/s of shift, and a p electron −0.4."]}, "run_times": {"this_property": ["r²SCAN single point with electric field gradients, 2 runs (18 atoms): 15 s (324 k-points) and 18 s (704 k-points) on 16 vCPUs (AMD EPYC).", "r²SCAN single point (18 atoms, 324 k-points): 19 s on 16 vCPUs (AMD EPYC).", "Together these used 14 vCPU-minutes."]}}